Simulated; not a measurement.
{"formula": "BaInCrF6", "space_group": "P3m1", "property": "spontaneous polarisation and its reversal", "method": {"name": "r²SCAN+U (U = 1 eV on Cr), with a search for a non-polar structure from which the Berry phase could be followed, at 0 K", "program": "The DFT code, with our own scripts for that search", "known_error": "The error of these figures isn't known, since our tests against measurement counted no such run."}, "notes": ["Of two far references that were found, DFT was given only the one that a learned potential, PET-OMat, chose after relaxing each itself. No value here is the potential's.", "References were sought only in the crystal's primitive cell. An antipolar order that needs a larger cell wasn't tried, and could lie far lower, even below the crystal.", "The remaining notes are on the crystal's structure and ground state.", "In our tests on five chlorides and bromides, the gap in r²SCAN with a U was up to 1.5 eV too narrow. We have tested no fluoride, whose gap may be several eV too narrow.", "r²SCAN+U can choose the wrong magnetic order, or give one to a crystal that really has none."], "caution": "Some of these results are doubtful; see the notes after them.", "structure": {"cell": {"a": 5.759, "c": 4.664}, "sites": [["Ba", "1a", 0, 0, 0], ["In", "1b", "1/3", "2/3", 0.4642], ["Cr", "1c", "2/3", "1/3", 0.6825], ["F", "3d", 0.5083, 0.4917, 0.9132], ["F", "3d", 0.8323, 0.1677, 0.4713]], "relaxed_in": "r²SCAN+U (U = 1 eV on Cr)", "starting_structure": "a calculated one from the Alexandria database"}, "values": {"spontaneous_polarisation_μC_per_cm2": null, "switching_barrier_upper_bound_meV_per_atom": null, "polar_well_depth_upper_bound_meV_per_atom": null, "ideal_switching_field_upper_bound_MV_per_cm": null}, "ground_state": {"method": "r²SCAN+U", "program": "dft", "energy_above_hull_meV_per_atom": 44, "magnetic_order": "ferromagnetic", "kind_of_order_is_decided_in_this_method": false}, "notes_on_the_results": {"notes": ["Those differ slightly, which adds to the error of any difference between the runs, and can by itself fail a check.", "No polarisation or barrier is given. The reference is a non-polar structure halfway to the reversed crystal, but it came out with no gap, or one under 0.15 eV, which in a magnet may be a failing of the calculation. Each atom is taken straight to a nearby place of its kind in the reversed copy, so routes on which a group turns far, and most on which layers slide, aren't tried.", "Relaxed with its symmetry held, the reference has space group P-6m2, and came out 431 meV per atom above the crystal.", "With its own axes and origin, it has a = 6.372 Å and c = 3.792 Å, with Ba at 1a (0, 0, 0), In at 1d (1/3, 2/3, 0.5), Cr at 1f (2/3, 1/3, 0.5), F at 3j (0.4711, 0.5289, 0) and F at 3k (0.8428, 0.1572, 0.5).", "Another reference, in space group P-6m2, lies 438 meV per atom above the crystal. It gives no polarisation, since it came out with no gap, or one under 0.15 eV, which in a magnet may be a failing of the calculation.", "The reference lies so high that it says little of how firmly the crystal is polar, and no depth is given for the polar well.", "The search went on to far references, which take a large shear, or a shift of over 1.2 Å for some atom or 0.56 Å as a root mean square. Their paths' values are printed only for comparison, since a real crystal may well not switch by so long a route.", "A far one, in space group P312, lies 87.7 meV per atom above the crystal. Its unrelaxed path's barrier is 87.7 meV per atom, and it carries 29.2 μC/cm².", "The remaining notes are on the crystal's structure and ground state.", "The magnetic order is undecided, since the lowest states are too close to rank with confidence.", "The gap depends on the order: in r²SCAN+U and on the same k-points, another state, with opposed spins and no net moment, has a gap that is 0.14 eV wider."]}, "run_times": {"this_property": ["r²SCAN+U relaxation, 2 runs (9 atoms, 80 k-points, spin-polarised): 2.6 min (16 steps) and 4.2 min (18 steps) on 4 vCPUs (AMD EPYC).", "r²SCAN+U relaxation, 4 runs (9 atoms, spin-polarised): from 40 s (832 k-points, 2 steps) to 2.4 min (360 k-points, 12 steps) on 16 vCPUs (AMD EPYC), summing to 5.5 min.", "The learned potential PET-OMat, screening of polarisation-switching paths (9 atoms, 2 paths): 15 s on 4 vCPUs (AMD EPYC).", "r²SCAN+U relaxation, 2 runs (9 atoms, 80 k-points, spin-polarised): 13 s (2 steps) and 26 s (7 steps) on 4 vCPUs (AMD EPYC).", "r²SCAN+U relaxation (9 atoms, 288 k-points, spin-polarised, 2 steps): 12 s on 16 vCPUs (AMD EPYC).", "r²SCAN+U single point with band energies, 2 runs (9 atoms, 288 k-points, spin-polarised): 15 s (bands at 62 k-points) and 16 s (bands at 68 k-points) on 16 vCPUs (AMD EPYC).", "r²SCAN+U single point with band energies (9 atoms, 288 k-points, bands at 24 k-points, spin-polarised): 29 s on 4 vCPUs (AMD EPYC).", "r²SCAN+U single point with Berry-phase polarisation, 10 runs (9 atoms, 150 k-points, spin-polarised): 12 to 18 s each on 4 vCPUs (AMD EPYC), summing to 2.6 min.", "Together these used 2.4 vCPU-hours."]}}